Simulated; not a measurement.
{"formula": "La7Pt5", "space_group": "C2/m", "property": "orbital make-up of the electronic states", "method": {"name": "r²SCAN, with Löwdin's projections of the states", "program": "our DFT code", "known_error": "In our tests on 61 crystals, our DFT code and VASP agreed within 0.05 eV on a centre and 1 point on a share nine times in ten, but another choice of orbitals often changes a share by 10 to 60% of itself, and typically moves a centre by 0.1 eV, or by 0.3 for an early metal's d and 0.7 for a metal's p."}, "notes": ["Our DFT code projects the states on free atoms' orbitals, made orthogonal by Löwdin's method, and our own script averages over energy, so counts and shares are approximate.", "A shell's centre is the mean energy of the middle 80% of its filled states, over all its element's atoms, and its marks are the means around their 10% and 90% points. Its count includes its share of the bonds, so a formally empty shell has one too.", "Energies are from the Fermi level, and states are counted down to −12 eV, or −17 for La 5d. A shell may have gaps between its marks, so its centre is a mean and needn't be a level. Weight in a distant band can pull a mark far out, and the centre too.", "Densities of states are of both spins, and are converged to about 5%, except beside narrow peaks and in dips. Those at the Fermi level are averaged over about 0.1 eV, so beside a steep edge they take in its tail.", "The rest of the states lies in shells that aren't named, such as most elements' outer s, or in no orbital, as between the atoms. Most metals' empty p shells aren't projected on, so their neighbours' counts and shares take in part of that weight.", "The d shell of La is wide enough to take in part of the neighbours' states, so its weight in the filled states and at the Fermi level can be too high.", "The f shell of La is empty in the free atom, so its count is mixed in from other states, and its weight in the filled states and at the Fermi level depends much on the projection.", "These states are calculated without spin–orbit coupling, which would split Pt 5d."], "values": {"filled_shells": {"La 5d": {"electrons_per_atom": 2.0, "centre_eV": -2.44, "lower_mark_eV": -4.4, "upper_mark_eV": -0.3}, "La 4f": {"electrons_per_atom": 0.2, "centre_eV": -2.57, "lower_mark_eV": -4.1, "upper_mark_eV": -0.2}, "Pt 5d": {"electrons_per_atom": 8.9, "centre_eV": -3.7, "lower_mark_eV": -4.3, "upper_mark_eV": -3.2}}, "states_at_the_fermi_level_per_eV_per_atom": 0.75, "mean_states_per_eV_per_atom_in_ranges_from_the_fermi_level": {"−1.5 to 0 eV": 0.57, "−0.3 to 0 eV": 0.69, "0 to 0.3 eV": 0.89, "0 to 1.5 eV": 1.32}, "shares_at_the_fermi_level_percent": {"La 5d": 68, "La 4f": 8, "Pt 5d": 4, "the rest": 20}, "states_at_the_fermi_level_per_eV_per_atom_of_its_element": {"La 5d": 0.87, "La 4f": 0.099, "Pt 5d": 0.078}}, "structure": {"cell": {"a": 13.989, "b": 4.129, "c": 12.743, "beta": 104.24}, "sites": [["La", "2a", 0, 0, 0], ["La", "4i", 0.1554, 0, 0.5519], ["La", "4i", 0.24, 0, 0.8591], ["La", "4i", 0.4568, 0, 0.7155], ["Pt", "2d", 0, 0.5, 0.5], ["Pt", "4i", 0.1974, 0, 0.3188], ["Pt", "4i", 0.384, 0, 0.0758]], "relaxed_in": "r²SCAN", "starting_structure": "a calculated one from the Alexandria database"}, "ground_state": {"method": "r²SCAN", "program": "our DFT code", "energy_above_hull_meV_per_atom": 20, "magnetic_order": "none"}, "notes_on_the_results": {"notes": ["Within 1.5 eV of the Fermi level the density of states, per eV and atom and averaged over about 0.1 eV, is highest (1.82) at +1.15 eV. Within 1.5 eV of the Fermi level it is lowest (0.32) at the lower end of that range."]}, "run_times": {"this_property": ["Our DFT code, r²SCAN single point with density of states (12 atoms, 243 k-points, 1,734-point k-mesh for the density of states): 2.3 min on 16 vCPUs (AMD EPYC)."]}}